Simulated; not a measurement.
{"material": "amorphous SiO₂/largely crystalline HfO₂ with an oxide layer of 50% Dy and 50% In, at 3.6×10¹⁴ cations/cm²", "family": "thinner and thicker dipole layers between amorphous silica and largely crystalline hafnia", "design": {"dopant": "Dy", "codopant": "In", "share": 50, "cations": 4}, "added_cations_1e14_per_cm2": {"Dy": 1.81, "In": 1.81}, "method": "Learned potentials made this structure. NEP89 quenched the two films, and PET-MAD relaxed them, and then, with every mass set to 25 u, melted the middle of the stack at 5000 K, held it at 3200 K for 4.5 ps, cooled it to 1400 K in 9 ps and then to 100 K, and relaxed it. r²SCAN in our DFT code at 500 eV (PAW, Γ point, dipole correction) then relaxed it for up to 12 steps, towards 0.12 eV/Å. Atoms tagged 0 stayed where the potentials put them, and those tagged 2 moved as one body. The undoped stacks' and crystalline oxides' values were calculated beforehand in our DFT code, with the same PAW files. A threshold shift is the vacuum step of a blank, which is the same stack with a layer of HfO₂, less this stack's. The learned potential is poor for open 4f shells, so it melted Y in place of Dy, and only the DFT relaxation tells the two apart. There Dy is trivalent, with its 4f electrons held in the core, so their levels are left out of the gap. The blank's layer has as many cations as this one. What HSE06 adds to the blank is taken from a blank with eight. No cell was tested for whether bonds still join the silica to the hafnia.", "check_against_measurements": "At this dose the method failed its check. With La, Al and Y, mean shifts from the blank were 0.165 V off, where predicting no shift gives 0.166, though the three came out in the measured order. From the stack with no layer, which wasn't the check's zero, they were 0.05 V off. The measured values were interpolated or scaled from other doses, and the other elements and quantities are unchecked at this one. Measured with Dy alone, in other stacks: about −0.25 V from a 1 nm cap, of which an unknown share reached the interface (Van Elshocht et al., Journal of Vacuum Science and Technology B 27, 209, 2009). No measured shift was compared for In.", "limits": "There is no silicon channel, gate metal or fixed charge, and the layer was put at the interface by hand. The potentials have no explicit long-range electrostatics. PET-MAD's energies favour large dipoles more than r²SCAN's do, so it probably exaggerates differences between layers. The slab's free faces can set its gap. The melt's height is fixed by an assumed volume for each oxide, which the added thickness mostly repeats.", "note": "This is one small glass. Its step scatters from glass to glass by 0.6 to 1.2 V, depending on the layer, so only the mean of many is a prediction. A state's shares are as our DFT code divides it among the atoms, and another division would give other shares.", "caution": "Some of these results are doubtful; see the notes after them.", "zero_of_the_shifts": "The blank only adds HfO₂ to HfO₂, which should shift nothing, yet its vacuum step lies 0.21 ± 0.05 V from that of the stack with no layer, for an unknown cause. So the zero of these shifts is unsure by about that much, and those from the blank were mostly more negative than the measured ones. This layer's mean shift is negative from the blank and positive from the stack with no layer, so the calculation doesn't show which way it moves a threshold.", "threshold_shift_of_all_cells_V": {"mean": -0.118, "standard_error": 0.064, "cells": 128, "mean_from_the_stack_with_no_layer": 0.095}, "r2SCAN": {"vacuum_step_hafnia_less_silica_eV": -1.274, "slab_gap_eV": 3.74, "highest_filled_state_shares": {"Si": 0.04, "O": 0.96, "Hf": 0.0, "Dy": 0.0, "In": 0.0}, "lowest_empty_state_shares": {"Si": 0.07, "O": 0.54, "Hf": 0.23, "Dy": 0.01, "In": 0.15}, "threshold_shift_V": -0.665, "largest_force_left_eV_per_angstrom": 1.267, "dopants": {"Dy": {"effective_coordination_number": 4.8, "oxygen_bond_angstrom": 2.252, "share_of_its_oxygens_on_Si": 0.27, "share_of_its_oxygens_on_Hf": 0.73}, "In": {"effective_coordination_number": 5.16, "oxygen_bond_angstrom": 2.151, "share_of_its_oxygens_on_Si": 0.64, "share_of_its_oxygens_on_Hf": 0.45}}, "Si_O_Si_bridges": 46, "oxygens_on_one_Si": 5, "O_O_bonds": 0}, "structure_from_the_learned_potentials": {"cell_angstrom": [10.5, 10.5, 28.0], "elements": "Si O O Si O O O O O O O O O O Si O O O O Si O Si O Si O O O Si O O Si O Si Si O O O O O Si O O Si Si Si Si Si O O O O O O Si Si O O O Si Si Si Si O O O O O O Si Si O O O O O Hf O O Hf Hf O O O Hf Hf O Hf O Hf O O Hf O O O O O O O O O O Hf Hf O Hf O Hf Hf Hf O O Hf O O O O O O O O Hf O O O O O O Hf O O Hf O Hf Hf O Hf O Hf Hf Hf O O O O O O Dy O In Dy In O O", "tags": "0110000011001011011111110101001001100110111010111110011011000011000001101222211212122212221112222212212111211111211122111211212112221111222121221111111111", "positions_angstrom": [[5.218, 5.362, 8.135], [9.045, 5.322, 12.843], [8.056, 3.738, 9.401], [4.324, 3.213, 6.246], [1.137, 1.319, 6.062], [6.629, 0.207, 6.264], [0.399, 10.289, 8.216], [4.559, 6.758, 7.576], [2.502, 4.34, 10.189], [2.827, 0.867, 12.999], [2.836, 3.386, 5.604], [2.194, 7.564, 6.792], [0.722, 8.27, 10.205], [7.838, 1.337, 8.382], [1.577, 3.165, 9.531], [9.406, 5.894, 10.295], [4.456, 1.588, 6.375], [9.182, 9.428, 10.023], [5.689, 6.865, 12.232], [9.236, 1.245, 12.244], [5.458, 5.667, 9.72], [4.57, 9.615, 9.544], [4.069, 10.414, 10.87], [6.464, 2.105, 12.308], [0.028, 6.51, 5.644], [1.077, 10.031, 11.716], [10.154, 7.907, 7.797], [9.904, 6.205, 11.82], [5.563, 3.87, 5.37], [4.366, 4.037, 7.669], [1.452, 1.053, 11.869], [4.326, 9.26, 6.424], [7.028, 4.199, 6.072], [9.364, 4.689, 9.22], [9.776, 7.75, 12.222], [3.38, 8.829, 8.788], [7.637, 2.713, 6.28], [5.428, 8.338, 10.122], [5.473, 0.91, 12.9], [1.472, 2.885, 6.341], [3.426, 6.607, 11.051], [6.462, 8.001, 14.515], [5.201, 7.642, 13.614], [0.607, 7.782, 6.474], [2.53, 5.313, 11.491], [0.201, 0.11, 6.595], [10.149, 9.121, 11.403], [5.822, 3.524, 12.566], [0.254, 1.81, 12.684], [7.952, 1.922, 12.994], [4.316, 9.029, 13.218], [1.792, 2.91, 7.932], [9.182, 0.542, 6.283], [5.012, 6.871, 10.741], [7.913, 2.153, 9.762], [9.522, 5.233, 7.693], [6.598, 1.89, 10.691], [1.839, 1.87, 10.521], [10.381, 8.952, 9.029], [7.81, 1.194, 6.78], [5.103, 0.162, 6.816], [3.623, 8.076, 7.363], [0.08, 3.703, 9.618], [9.158, 1.688, 10.677], [5.194, 0.178, 8.424], [0.514, 9.245, 5.76], [6.644, 5.122, 7.367], [0.252, 3.848, 5.868], [9.777, 5.136, 6.106], [4.245, 10.47, 12.468], [3.053, 4.641, 12.886], [8.309, 4.967, 5.384], [0.572, 7.542, 14.815], [5.459, 8.536, 20.805], [5.461, 5.817, 20.621], [1.963, 7.071, 22.202], [1.962, 5.818, 20.621], [5.17, 2.436, 17.807], [8.87, 5.84, 18.429], [5.457, 1.816, 22.194], [7.237, 9.869, 18.979], [3.708, 0.523, 22.559], [3.771, 3.043, 15.291], [7.208, 9.654, 21.091], [0.21, 4.409, 21.108], [1.957, 3.291, 20.812], [2.578, 1.438, 15.103], [7.206, 2.963, 22.628], [8.956, 1.816, 22.197], [8.959, 3.294, 20.816], [2.281, 2.525, 17.844], [3.717, 8.777, 17.383], [10.422, 1.728, 18.016], [7.208, 8.218, 22.625], [1.953, 0.567, 20.607], [8.963, 5.822, 20.627], [8.956, 0.569, 20.608], [1.961, 8.538, 20.804], [1.975, 7.822, 17.08], [0.207, 2.962, 22.63], [5.458, 0.565, 20.607], [3.655, 7.382, 18.94], [3.709, 4.406, 21.101], [1.754, 0.71, 18.464], [0.342, 4.632, 18.884], [5.417, 6.236, 18.556], [3.711, 8.219, 22.623], [1.916, 6.246, 18.548], [6.959, 3.51, 17.17], [0.437, 3.55, 17.009], [7.259, 7.088, 18.467], [3.664, 4.807, 19.01], [5.46, 7.07, 22.203], [3.682, 10.198, 18.916], [2.486, 0.025, 16.584], [0.157, 4.665, 15.313], [7.206, 0.521, 22.564], [3.713, 5.774, 22.576], [7.525, 1.6, 17.722], [9.089, 9.566, 16.779], [6.959, 4.148, 15.214], [3.71, 9.654, 21.087], [7.122, 4.567, 18.952], [4.203, 6.531, 14.361], [7.21, 5.775, 22.581], [0.956, 2.192, 15.498], [8.96, 8.54, 20.813], [0.303, 9.856, 18.934], [9.012, 0.318, 18.374], [5.46, 3.29, 20.809], [0.217, 5.775, 22.584], [1.956, 1.816, 22.195], [8.915, 4.145, 17.171], [5.714, 0.626, 18.445], [3.739, 3.764, 17.269], [10.499, 7.078, 18.389], [0.211, 9.656, 21.089], [0.205, 0.521, 22.564], [8.962, 7.073, 22.209], [10.453, 8.058, 16.541], [7.209, 4.408, 21.106], [5.372, 10.028, 16.869], [3.707, 2.964, 22.625], [0.214, 8.219, 22.623], [5.123, 7.479, 16.953], [5.385, 4.908, 17.018], [9.222, 10.16, 12.419], [7.051, 8.402, 16.513], [1.036, 5.797, 12.037], [4.978, 4.543, 14.027], [1.78, 5.86, 14.467], [8.726, 5.199, 14.808], [2.135, 5.048, 16.844], [8.822, 6.764, 16.382]]}, "structure_after_r2SCAN": {"cell_angstrom": [10.5, 10.5, 28.0], "elements": "Si O O Si O O O O O O O O O O Si O O O O Si O Si O Si O O O Si O O Si O Si Si O O O O O Si O O Si Si Si Si Si O O O O O O Si Si O O O Si Si Si Si O O O O O O Si Si O O O O O Hf O O Hf Hf O O O Hf Hf O Hf O Hf O O Hf O O O O O O O O O O Hf Hf O Hf O Hf Hf Hf O O Hf O O O O O O O O Hf O O O O O O Hf O O Hf O Hf Hf O Hf O Hf Hf Hf O O O O O O Dy O In Dy In O O", "tags": "0110000011001011011111110101001001100110111010111110011011000011000001101222211212122212221112222212212111211111211122111211212112221111222121221111111111", "positions_angstrom": [[5.218, 5.362, 8.135], [8.946, 5.599, 12.703], [8.1, 3.766, 9.399], [4.324, 3.213, 6.246], [1.137, 1.319, 6.062], [6.629, 0.207, 6.264], [0.399, 10.289, 8.216], [4.559, 6.758, 7.576], [2.557, 4.462, 10.03], [2.943, 1.21, 12.755], [2.836, 3.386, 5.604], [2.194, 7.564, 6.792], [0.76, 8.316, 10.212], [7.838, 1.337, 8.382], [1.59, 3.271, 9.48], [9.412, 6.057, 10.163], [4.456, 1.588, 6.375], [9.215, 9.449, 10.061], [5.794, 6.963, 12.157], [9.33, 1.362, 12.231], [5.464, 5.678, 9.717], [4.56, 9.656, 9.521], [4.129, 10.579, 10.774], [6.56, 2.261, 12.257], [0.028, 6.51, 5.644], [1.161, 10.172, 11.596], [10.154, 7.907, 7.797], [9.947, 6.289, 11.672], [5.563, 3.87, 5.37], [4.366, 4.037, 7.669], [1.543, 1.184, 11.788], [4.326, 9.26, 6.424], [7.028, 4.199, 6.072], [9.37, 4.755, 9.214], [9.944, 7.844, 12.273], [3.38, 8.829, 8.788], [7.637, 2.713, 6.28], [5.411, 8.383, 10.109], [5.566, 1.095, 12.882], [1.472, 2.885, 6.341], [3.479, 6.64, 11.113], [6.729, 8.344, 14.097], [5.3, 7.997, 13.444], [0.607, 7.782, 6.474], [2.542, 5.32, 11.401], [0.201, 0.11, 6.595], [10.253, 9.248, 11.411], [5.945, 3.692, 12.435], [0.363, 1.923, 12.676], [8.031, 2.012, 12.969], [4.372, 9.306, 13.052], [1.792, 2.91, 7.932], [9.182, 0.542, 6.283], [5.039, 6.911, 10.691], [7.98, 2.175, 9.738], [9.522, 5.233, 7.693], [6.68, 1.929, 10.67], [1.856, 1.995, 10.438], [10.381, 8.952, 9.029], [7.81, 1.194, 6.78], [5.103, 0.162, 6.816], [3.623, 8.076, 7.363], [0.114, 3.839, 9.666], [9.249, 1.741, 10.653], [5.194, 0.178, 8.424], [0.514, 9.245, 5.76], [6.644, 5.122, 7.367], [0.252, 3.848, 5.868], [9.777, 5.136, 6.106], [4.296, 10.774, 12.355], [3.092, 4.515, 12.701], [8.309, 4.967, 5.384], [1.005, 9.185, 14.277], [5.522, 10.427, 20.16], [5.524, 7.708, 19.975], [2.026, 8.963, 21.557], [2.025, 7.709, 19.975], [5.233, 4.277, 17.601], [8.93, 7.678, 17.785], [5.52, 3.707, 21.549], [7.311, 11.65, 18.363], [3.771, 2.414, 21.913], [4.194, 4.101, 15.088], [7.272, 11.545, 20.446], [0.273, 6.3, 20.463], [2.02, 5.182, 20.167], [2.644, 3.104, 14.264], [7.269, 4.854, 21.983], [9.019, 3.707, 21.551], [9.022, 5.186, 20.17], [2.266, 4.405, 17.529], [3.771, 10.582, 16.714], [10.437, 3.437, 17.166], [7.271, 10.109, 21.979], [2.016, 2.459, 19.962], [9.026, 7.714, 19.981], [9.019, 2.46, 19.962], [2.024, 10.429, 20.159], [2.031, 9.66, 16.542], [0.27, 4.854, 21.984], [5.521, 2.456, 19.961], [3.77, 9.224, 18.275], [3.772, 6.297, 20.456], [1.811, 2.516, 17.768], [0.404, 6.498, 18.266], [5.453, 8.02, 17.869], [3.774, 10.111, 21.978], [2.004, 8.054, 17.895], [6.996, 5.208, 16.742], [0.443, 5.34, 16.468], [7.28, 8.925, 17.653], [3.704, 6.667, 18.362], [5.523, 8.961, 21.558], [3.748, 12.008, 18.244], [2.488, 1.808, 15.909], [0.006, 6.449, 14.807], [7.269, 2.413, 21.918], [3.776, 7.666, 21.93], [7.544, 3.297, 17.067], [9.131, 11.276, 16.076], [7.023, 5.448, 14.74], [3.773, 11.546, 20.442], [7.171, 6.488, 18.384], [4.206, 6.957, 14.061], [7.273, 7.666, 21.936], [1.326, 4.235, 14.941], [9.023, 10.432, 20.168], [0.347, 11.69, 18.313], [9.063, 2.023, 17.658], [5.523, 5.181, 20.164], [0.28, 7.667, 21.939], [2.019, 3.707, 21.55], [8.922, 5.917, 16.702], [5.775, 2.355, 17.798], [3.77, 5.448, 16.705], [10.562, 8.898, 17.714], [0.274, 11.548, 20.444], [0.268, 2.412, 21.919], [9.025, 8.964, 21.564], [10.56, 9.796, 15.851], [7.272, 6.3, 20.461], [5.493, 11.732, 16.196], [3.77, 4.855, 21.979], [0.277, 10.11, 21.977], [5.09, 9.2, 16.15], [5.446, 6.596, 16.453], [9.323, 10.271, 12.449], [7.111, 9.998, 15.747], [1.073, 5.893, 11.876], [5.296, 5.143, 13.594], [1.778, 7.255, 13.988], [8.512, 6.953, 14.239], [2.196, 6.79, 16.184], [8.944, 8.538, 15.706]]}, "notes_on_the_results": {"known_limit": "Where our DFT code holds a lanthanide's 4f shell in the core, it uses pslibrary's PAW files with an added f projector. That projector was set by agreement with VASP, so a repeat in VASP isn't wholly independent. "}, "run_times": ["melt and quench of 2 cells with the learned potential PET-MAD, 64 runs (154 atoms): 1,740 to 5,097 s each on 4 vCPUs (AMD EPYC, Intel Xeon).", "r²SCAN relaxation in our DFT code, 128 runs (154 atoms): 79 to 1,364 s each on 16 vCPUs (AMD EPYC, Intel Xeon).", "HSE06 single point in our DFT code, 4 runs (154 atoms): 399 to 471 s each on 16 vCPUs (AMD EPYC)."]}